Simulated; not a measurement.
{"material": "amorphous In₀.₆Y₀.₄O₀.₉₁N₀.₃₉ on GaAs", "family": "amorphous insulators on silicon, germanium and other cubic channels", "design": {"channel": "GaAs", "host": "In", "guest": "Y", "share": 0.4, "nitrogen": 0.3}, "what": "one periodic stack of amorphous In₀.₆Y₀.₄O₀.₉₁N₀.₃₉ and GaAs(001), with two interfaces", "formula": "Ga48In37Y25As40N28O63", "method": "A stack is periodic, with two abrupt interfaces on GaAs(001), and has no native oxide, interlayer, hydrogen or fixed charge. Both of the channel's faces end in Ga. The insulator has just enough extra anions to take the electrons of the faces' cut bonds. The insulator was melted and quenched between the faces by the learned potential PET-MAD, with every mass set to 25 u, under restraints that keep the channel whole, its back bonds free of anions, the anions apart and the film unpolarised. Then r²SCAN relaxed it for up to about eight steps at one k-point, with the channel's inner planes held, and lined up the two sides by the potentials at their atoms. The insulator's edges are medians over 6 cells of the glass alone, which PET-MAD quenched and r²SCAN relaxed. They are from PBE0 with 1/ε∞ of exact exchange, in one snapshot of PET-MAD's zero-point and 300 K vibrations. The channel's edges are HSE06's at r²SCAN's lattice, with the valence edge raised as spin–orbit coupling raises r²SCAN's. The code is our DFT code, but for the channel's lattice and spin–orbit shift and the glass's ε∞, which are VASP's.", "check_against_measurements": {"summary": "This method failed its check, against internal photoemission from one group on 12 channels and photoemission from seven groups on silicon. Between channels, a change in the insulator's conduction edge over the channel's valence edge was 0.68 eV off (root mean square), where 0.5 was allowed and predicting no change gives 0.70. A change of insulator was 0.69 eV off for electrons, against 0.64, and 0.87 for holes, against 0.92. Without silica, both were about twice as far off as predicting no change. Against internal photoemission, the conduction edges of insulators other than silica lay 0.5 eV too low on silicon, on average, and 0.5 eV too high on germanium. Barriers for holes were 0.7 eV too high on average, and Al₂O₃'s and HfO₂'s on silicon 0.9 to 2.3 eV too high. Nine of the alloy channels weren't compared, SiGe among them. The channel's gap, which the barrier for electrons subtracts, is unchecked, as are the density, the permittivity and the bonds.", "properties": {}}, "caveats": ["The potential feels no long-range field, and it sets where the ions near the interface end up, and so the interface's dipole. Melting eight pairs again in r²SCAN moved their mean barriers by up to 0.7 eV, and the standard errors leave that out.", "A stack has a gap if r²SCAN gives it over 0.3 eV at its one k-point. The others are averaged in, and the mean is unsound if they are the majority.", "By our own rule, a cell is partly crystallised if its cations' strongest Bragg peak is over half a perfect crystal's. Glassy ones have 0.15 to 0.4 of it, and some lie between.", "The hybrid's gaps of these glasses can miss those of real films by about 2 eV either way. Silica's is 9.9 eV against a measured 8.9 (Afanas'ev and Stesmans, 2000)."], "this_stack": {"electron_barrier_ev": -1.018, "hole_barrier_ev": 2.021, "r2scan_gap_at_one_k_point_ev": 0.056}, "mean_of_all_stacks": {"electron_barrier_ev": -0.629, "hole_barrier_ev": 1.632, "percent_with_a_gap": 80.0}, "partly_crystallised": false, "strongest_bragg_peak_of_the_cations": 0.331, "mean_atom_of_the_channel_faces": {"bonds_to_insulator_anions": 2.062, "bonds_to_insulator_cations": 0.062, "bonds_along_the_face": 0.0, "share_with_under_four_bonds": 0.062}, "largest_force_left_ev_angstrom": 0.443, "quench_ps": 13.8, "structure_from_learned_potential": {"lattice_angstrom": [[11.336, 0.0, 0.0], [0.0, 11.336, 0.0], [0.0, 0.0, 34.781]], "sites_fractional": [["Ga", 0.0682, 0.0407, 0.4193], ["Ga", 0.2682, 0.2597, 0.4142], ["Ga", 0.0087, 0.5163, 0.4113], ["Ga", 0.2368, 0.7515, 0.4021], ["Ga", 0.4477, 0.9562, 0.4092], ["Ga", 0.7743, 0.2747, 0.4015], ["Ga", 0.4749, 0.4801, 0.4112], ["Ga", 0.6704, 0.6979, 0.4129], ["As", 0.1307, 0.3792, 0.3707], ["As", 0.3708, 0.1221, 0.3683], ["As", 0.1225, 0.8932, 0.3662], ["As", 0.3669, 0.6173, 0.3654], ["As", 0.6191, 0.3777, 0.367], ["As", 0.8892, 0.1182, 0.3722], ["As", 0.6094, 0.865, 0.3705], ["As", 0.8623, 0.6303, 0.3718], ["Ga", 0.0022, 0.2526, 0.3297], ["Ga", 0.2515, 0.005, 0.325], ["Ga", 0.9925, 0.7534, 0.3289], ["Ga", 0.2453, 0.4958, 0.326], ["Ga", 0.4995, 0.2453, 0.3273], ["Ga", 0.7517, 0.9973, 0.3304], ["Ga", 0.4932, 0.7444, 0.3265], ["Ga", 0.7499, 0.5012, 0.3273], ["As", 0.125, 0.125, 0.2852], ["As", 0.375, 0.375, 0.2852], ["As", 0.125, 0.625, 0.2852], ["As", 0.375, 0.875, 0.2852], ["As", 0.625, 0.125, 0.2852], ["As", 0.875, 0.375, 0.2852], ["As", 0.625, 0.625, 0.2852], ["As", 0.875, 0.875, 0.2852], ["Ga", 0.0, 0.0, 0.2445], ["Ga", 0.25, 0.25, 0.2445], ["Ga", 0.0, 0.5, 0.2445], ["Ga", 0.25, 0.75, 0.2445], ["Ga", 0.5, 0.0, 0.2445], ["Ga", 0.75, 0.25, 0.2445], ["Ga", 0.5, 0.5, 0.2445], ["Ga", 0.75, 0.75, 0.2445], ["As", 0.125, 0.375, 0.2037], ["As", 0.375, 0.125, 0.2037], ["As", 0.125, 0.875, 0.2037], ["As", 0.375, 0.625, 0.2037], ["As", 0.625, 0.375, 0.2037], ["As", 0.875, 0.125, 0.2037], ["As", 0.625, 0.875, 0.2037], ["As", 0.875, 0.625, 0.2037], ["Ga", 0.0, 0.25, 0.163], ["Ga", 0.25, 0.0, 0.163], ["Ga", 0.0, 0.75, 0.163], ["Ga", 0.25, 0.5, 0.163], ["Ga", 0.5, 0.25, 0.163], ["Ga", 0.75, 0.0, 0.163], ["Ga", 0.5, 0.75, 0.163], ["Ga", 0.75, 0.5, 0.163], ["As", 0.125, 0.125, 0.1222], ["As", 0.375, 0.375, 0.1222], ["As", 0.125, 0.625, 0.1222], ["As", 0.375, 0.875, 0.1222], ["As", 0.625, 0.125, 0.1222], ["As", 0.875, 0.375, 0.1222], ["As", 0.625, 0.625, 0.1222], ["As", 0.875, 0.875, 0.1222], ["Ga", 0.0024, 0.9977, 0.0827], ["Ga", 0.2514, 0.2473, 0.0821], ["Ga", 0.9985, 0.5018, 0.0797], ["Ga", 0.255, 0.7446, 0.0815], ["Ga", 0.5044, 0.9938, 0.0801], ["Ga", 0.7531, 0.249, 0.0815], ["Ga", 0.5104, 0.4935, 0.0821], ["Ga", 0.7464, 0.752, 0.0779], ["As", 0.1349, 0.3733, 0.0393], ["As", 0.3732, 0.1172, 0.0405], ["As", 0.1273, 0.8732, 0.0426], ["As", 0.3953, 0.6236, 0.0396], ["As", 0.646, 0.3835, 0.0392], ["As", 0.8856, 0.1279, 0.0429], ["As", 0.6314, 0.8895, 0.0344], ["As", 0.8701, 0.6216, 0.0366], ["Ga", 0.0278, 0.2248, 0.0002], ["Ga", 0.2347, 0.0136, 0.9972], ["Ga", 0.9744, 0.7785, 0.9981], ["Ga", 0.3016, 0.4586, 0.0024], ["Ga", 0.4886, 0.2728, 0.0128], ["Ga", 0.7918, 0.0103, 0.9932], ["Ga", 0.5262, 0.7533, 0.9903], ["Ga", 0.7349, 0.5304, 0.9832], ["O", 0.988, 0.5072, 0.7429], ["In", 0.7173, 0.9893, 0.6619], ["In", 0.4744, 0.0342, 0.7498], ["N", 0.2533, 0.9114, 0.9566], ["Y", 0.3499, 0.6844, 0.5594], ["In", 0.0152, 0.9108, 0.6977], ["In", 0.9464, 0.6543, 0.7041], ["O", 0.5388, 0.7229, 0.7202], ["O", 0.2639, 0.1324, 0.8352], ["N", 0.5592, 0.6017, 0.4393], ["In", 0.9575, 0.1716, 0.6575], ["O", 0.5379, 0.0206, 0.6313], ["O", 0.0019, 0.9419, 0.4564], ["O", 0.9658, 0.5447, 0.4666], ["Y", 0.2369, 0.942, 0.822], ["In", 0.9938, 0.1517, 0.7577], ["N", 0.2735, 0.5305, 0.6055], ["O", 0.7583, 0.7719, 0.4508], ["N", 0.1316, 0.0132, 0.7455], ["O", 0.5154, 0.1459, 0.8975], ["In", 0.7187, 0.8344, 0.5041], ["O", 0.3695, 0.8956, 0.7715], ["In", 0.6305, 0.58, 0.6991], ["N", 0.7157, 0.6166, 0.8714], ["Y", 0.6052, 0.8773, 0.8429], ["In", 0.4269, 0.702, 0.4673], ["Y", 0.5839, 0.3258, 0.9076], ["In", 0.7885, 0.6569, 0.8131], ["O", 0.7313, 0.2473, 0.4531], ["N", 0.1797, 0.1452, 0.4454], ["N", 0.5298, 0.5741, 0.5637], ["N", 0.1226, 0.4172, 0.8677], ["N", 0.791, 0.1342, 0.6338], ["O", 0.7185, 0.5227, 0.7784], ["Y", 0.2854, 0.5112, 0.8985], ["O", 0.5572, 0.302, 0.8304], ["Y", 0.6081, 0.1411, 0.4868], ["O", 0.1636, 0.0198, 0.5266], ["O", 0.6743, 0.8146, 0.6512], ["O", 0.0652, 0.8531, 0.8169], ["O", 0.7567, 0.3805, 0.5911], ["O", 0.2314, 0.528, 0.9599], ["In", 0.345, 0.8484, 0.9058], ["O", 0.9599, 0.9667, 0.5762], ["In", 0.6509, 0.0311, 0.9157], ["O", 0.1949, 0.7822, 0.5929], ["Y", 0.2421, 0.7273, 0.9777], ["N", 0.3742, 0.3702, 0.4365], ["In", 0.8643, 0.8188, 0.5786], ["O", 0.3147, 0.0735, 0.5952], ["O", 0.9365, 0.8295, 0.888], ["In", 0.371, 0.4054, 0.4955], ["O", 0.0511, 0.5774, 0.658], ["O", 0.3345, 0.5862, 0.5038], ["Y", 0.0806, 0.7228, 0.8638], ["O", 0.2659, 0.4978, 0.7057], ["O", 0.3978, 0.3502, 0.9787], ["Y", 0.4801, 0.8499, 0.6711], ["Y", 0.1503, 0.9668, 0.5919], ["In", 0.1582, 0.4042, 0.583], ["O", 0.9955, 0.4774, 0.5629], ["O", 0.457, 0.7876, 0.6071], ["N", 0.0615, 0.4761, 0.8939], ["N", 0.4309, 0.7234, 0.9458], ["O", 0.9727, 0.3138, 0.9594], ["O", 0.777, 0.8391, 0.805], ["In", 0.8701, 0.2108, 0.9211], ["Y", 0.3327, 0.9725, 0.4904], ["N", 0.2532, 0.3118, 0.538], ["O", 0.7424, 0.0335, 0.8619], ["In", 0.5089, 0.936, 0.576], ["O", 0.6062, 0.9737, 0.7121], ["O", 0.8548, 0.9889, 0.708], ["In", 0.9135, 0.5946, 0.5267], ["N", 0.9018, 0.7779, 0.5183], ["Y", 0.0629, 0.9449, 0.9315], ["In", 0.2096, 0.6671, 0.6412], ["In", 0.6297, 0.4396, 0.5396], ["N", 0.7765, 0.3137, 0.8801], ["In", 0.8938, 0.5005, 0.6259], ["In", 0.0564, 0.4581, 0.8012], ["Y", 0.6312, 0.6816, 0.6074], ["Y", 0.7401, 0.9715, 0.759], ["O", 0.2897, 0.7803, 0.6795], ["N", 0.9787, 0.2667, 0.7109], ["In", 0.404, 0.212, 0.5607], ["N", 0.8839, 0.8921, 0.9707], ["N", 0.7385, 0.1266, 0.9569], ["In", 0.1119, 0.2239, 0.8559], ["Y", 0.7353, 0.1998, 0.8248], ["In", 0.6602, 0.2489, 0.6225], ["In", 0.2331, 0.8449, 0.7321], ["In", 0.4527, 0.1268, 0.8413], ["Y", 0.8763, 0.3579, 0.4752], ["O", 0.4176, 0.8229, 0.52], ["In", 0.9146, 0.2961, 0.5697], ["O", 0.6335, 0.4526, 0.9509], ["O", 0.1747, 0.9007, 0.8809], ["N", 0.0143, 0.3317, 0.6232], ["O", 0.3922, 0.2008, 0.7533], ["O", 0.5192, 0.5671, 0.651], ["Y", 0.9156, 0.9566, 0.8416], ["N", 0.9582, 0.2171, 0.5174], ["N", 0.8065, 0.5373, 0.683], ["Y", 0.5642, 0.5194, 0.8318], ["N", 0.5216, 0.303, 0.5203], ["O", 0.5678, 0.4028, 0.7094], ["O", 0.4835, 0.0373, 0.4545], ["O", 0.7489, 0.0143, 0.5045], ["N", 0.3387, 0.8432, 0.4363], ["Y", 0.0314, 0.5122, 0.9566], ["O", 0.4433, 0.5037, 0.7797], ["O", 0.9976, 0.1019, 0.8866], ["N", 0.472, 0.4765, 0.8861], ["In", 0.444, 0.7092, 0.7702], ["O", 0.6731, 0.8357, 0.5633], ["Y", 0.8058, 0.756, 0.927], ["Y", 0.9462, 0.0101, 0.5134], ["N", 0.2729, 0.2627, 0.6746], ["O", 0.0689, 0.0194, 0.6517], ["O", 0.2605, 0.6949, 0.7676], ["N", 0.5843, 0.0484, 0.8002], ["Y", 0.1096, 0.3971, 0.6838], ["O", 0.8673, 0.0745, 0.7925], ["O", 0.1062, 0.1002, 0.9773], ["O", 0.4175, 0.9308, 0.8568], ["O", 0.0144, 0.2733, 0.8048], ["In", 0.2606, 0.5086, 0.7665], ["O", 0.8284, 0.6467, 0.5935], ["Y", 0.9576, 0.7515, 0.4518], ["In", 0.3872, 0.1319, 0.6464], ["O", 0.1085, 0.668, 0.4224], ["In", 0.8499, 0.4855, 0.8836], ["O", 0.4755, 0.058, 0.5336], ["N", 0.0607, 0.7156, 0.9554], ["O", 0.85, 0.5603, 0.9435], ["O", 0.3679, 0.0117, 0.6962], ["Y", 0.8238, 0.4021, 0.7353], ["In", 0.562, 0.609, 0.9187], ["In", 0.1435, 0.2002, 0.5037], ["N", 0.4816, 0.2863, 0.619], ["O", 0.72, 0.2671, 0.765], ["O", 0.7827, 0.4741, 0.5131], ["O", 0.8987, 0.3777, 0.4151], ["In", 0.4476, 0.4665, 0.6043], ["O", 0.5483, 0.7105, 0.8174], ["O", 0.265, 0.6832, 0.8782], ["Y", 0.5349, 0.3226, 0.766], ["In", 0.4042, 0.3987, 0.6827], ["In", 0.2429, 0.1418, 0.7193], ["O", 0.6638, 0.6789, 0.9712], ["O", 0.9506, 0.5835, 0.8319], ["O", 0.6428, 0.8525, 0.9058]]}, "structure_after_r2scan": {"lattice_angstrom": [[11.336, 0.0, 0.0], [0.0, 11.336, 0.0], [0.0, 0.0, 34.781]], "sites_fractional": [["Ga", 0.0672, 0.0457, 0.4174], ["Ga", 0.2687, 0.262, 0.4126], ["Ga", 0.0042, 0.5213, 0.4091], ["Ga", 0.2346, 0.7531, 0.4013], ["Ga", 0.4461, 0.9571, 0.4073], ["Ga", 0.773, 0.2777, 0.3989], ["Ga", 0.4751, 0.484, 0.41], ["Ga", 0.6704, 0.7016, 0.4106], ["As", 0.1294, 0.3807, 0.3702], ["As", 0.3718, 0.124, 0.3671], ["As", 0.1219, 0.8961, 0.3653], ["As", 0.365, 0.6198, 0.3649], ["As", 0.617, 0.3802, 0.3657], ["As", 0.8885, 0.1193, 0.3714], ["As", 0.6082, 0.868, 0.3691], ["As", 0.8588, 0.6347, 0.3696], ["Ga", 0.0025, 0.2524, 0.3291], ["Ga", 0.2527, 0.0057, 0.3244], ["Ga", 0.9941, 0.755, 0.3282], ["Ga", 0.2455, 0.4953, 0.3256], ["Ga", 0.4994, 0.2465, 0.3264], ["Ga", 0.7517, 0.9977, 0.3297], ["Ga", 0.4934, 0.7449, 0.326], ["Ga", 0.7489, 0.501, 0.3263], ["As", 0.125, 0.125, 0.2852], ["As", 0.375, 0.375, 0.2852], ["As", 0.125, 0.625, 0.2852], ["As", 0.375, 0.875, 0.2852], ["As", 0.625, 0.125, 0.2852], ["As", 0.875, 0.375, 0.2852], ["As", 0.625, 0.625, 0.2852], ["As", 0.875, 0.875, 0.2852], ["Ga", 0.0, 0.0, 0.2445], ["Ga", 0.25, 0.25, 0.2445], ["Ga", 0.0, 0.5, 0.2445], ["Ga", 0.25, 0.75, 0.2445], ["Ga", 0.5, 0.0, 0.2445], ["Ga", 0.75, 0.25, 0.2445], ["Ga", 0.5, 0.5, 0.2445], ["Ga", 0.75, 0.75, 0.2445], ["As", 0.125, 0.375, 0.2037], ["As", 0.375, 0.125, 0.2037], ["As", 0.125, 0.875, 0.2037], ["As", 0.375, 0.625, 0.2037], ["As", 0.625, 0.375, 0.2037], ["As", 0.875, 0.125, 0.2037], ["As", 0.625, 0.875, 0.2037], ["As", 0.875, 0.625, 0.2037], ["Ga", 0.0, 0.25, 0.163], ["Ga", 0.25, 0.0, 0.163], ["Ga", 0.0, 0.75, 0.163], ["Ga", 0.25, 0.5, 0.163], ["Ga", 0.5, 0.25, 0.163], ["Ga", 0.75, 0.0, 0.163], ["Ga", 0.5, 0.75, 0.163], ["Ga", 0.75, 0.5, 0.163], ["As", 0.125, 0.125, 0.1222], ["As", 0.375, 0.375, 0.1222], ["As", 0.125, 0.625, 0.1222], ["As", 0.375, 0.875, 0.1222], ["As", 0.625, 0.125, 0.1222], ["As", 0.875, 0.375, 0.1222], ["As", 0.625, 0.625, 0.1222], ["As", 0.875, 0.875, 0.1222], ["Ga", 0.9994, 0.0011, 0.0829], ["Ga", 0.253, 0.2458, 0.0826], ["Ga", 0.9992, 0.5008, 0.0804], ["Ga", 0.2536, 0.7463, 0.082], ["Ga", 0.5053, 0.9936, 0.0797], ["Ga", 0.7525, 0.2501, 0.0814], ["Ga", 0.5103, 0.4939, 0.0824], ["Ga", 0.745, 0.7537, 0.0776], ["As", 0.1343, 0.3721, 0.0401], ["As", 0.3731, 0.1185, 0.0397], ["As", 0.1273, 0.8776, 0.0426], ["As", 0.3946, 0.6252, 0.0401], ["As", 0.6452, 0.3855, 0.0384], ["As", 0.8846, 0.1303, 0.0418], ["As", 0.6303, 0.8881, 0.0324], ["As", 0.8743, 0.6215, 0.0355], ["Ga", 0.0287, 0.2272, 0.9994], ["Ga", 0.2345, 0.0178, 0.9963], ["Ga", 0.9768, 0.7854, 0.9984], ["Ga", 0.2995, 0.4613, 0.0043], ["Ga", 0.486, 0.2764, 0.0123], ["Ga", 0.7902, 0.0112, 0.9928], ["Ga", 0.5231, 0.7438, 0.9896], ["Ga", 0.7372, 0.5267, 0.9834], ["O", 0.9847, 0.5091, 0.7402], ["In", 0.7066, 0.9927, 0.6603], ["In", 0.4626, 0.0377, 0.7461], ["N", 0.258, 0.9152, 0.9556], ["Y", 0.3464, 0.685, 0.5572], ["In", 0.0037, 0.9154, 0.6944], ["In", 0.939, 0.6571, 0.7022], ["O", 0.5385, 0.7239, 0.7203], ["O", 0.2618, 0.1304, 0.8321], ["N", 0.5608, 0.606, 0.4379], ["In", 0.953, 0.178, 0.6527], ["O", 0.5341, 0.0194, 0.6286], ["O", 0.9987, 0.9481, 0.4543], ["O", 0.9542, 0.5514, 0.4641], ["Y", 0.2399, 0.9385, 0.8225], ["In", 0.979, 0.1494, 0.7537], ["N", 0.2694, 0.5354, 0.6049], ["O", 0.7557, 0.7826, 0.4474], ["N", 0.1162, 0.0077, 0.7395], ["O", 0.5146, 0.142, 0.8961], ["In", 0.7162, 0.845, 0.5006], ["O", 0.3609, 0.8968, 0.7696], ["In", 0.6257, 0.5823, 0.6956], ["N", 0.7145, 0.6159, 0.8708], ["Y", 0.603, 0.8736, 0.8422], ["In", 0.4287, 0.709, 0.4655], ["Y", 0.5844, 0.3206, 0.9066], ["In", 0.7901, 0.6536, 0.8145], ["O", 0.7265, 0.2544, 0.4503], ["N", 0.1821, 0.1471, 0.4439], ["N", 0.5215, 0.5737, 0.5639], ["N", 0.1396, 0.4033, 0.8792], ["N", 0.7838, 0.1364, 0.633], ["O", 0.7252, 0.5134, 0.7813], ["Y", 0.3012, 0.5265, 0.9043], ["O", 0.5612, 0.3007, 0.8285], ["Y", 0.6043, 0.1475, 0.4839], ["O", 0.1595, 0.0269, 0.524], ["O", 0.6705, 0.8167, 0.65], ["O", 0.0664, 0.853, 0.8158], ["O", 0.7529, 0.3876, 0.5916], ["O", 0.2243, 0.5323, 0.9628], ["In", 0.3469, 0.8463, 0.906], ["O", 0.9555, 0.9762, 0.5728], ["In", 0.6537, 0.0302, 0.914], ["O", 0.1865, 0.7879, 0.5897], ["Y", 0.242, 0.7347, 0.9798], ["N", 0.3737, 0.3737, 0.4349], ["In", 0.8621, 0.8265, 0.5747], ["O", 0.3167, 0.0717, 0.5906], ["O", 0.9348, 0.8276, 0.8867], ["In", 0.3711, 0.4125, 0.4939], ["O", 0.0463, 0.582, 0.6572], ["O", 0.3335, 0.593, 0.5008], ["Y", 0.0816, 0.7251, 0.8623], ["O", 0.2627, 0.4699, 0.7103], ["O", 0.3975, 0.3586, 0.9784], ["Y", 0.4748, 0.8394, 0.6687], ["Y", 0.1459, 0.9733, 0.5882], ["In", 0.1569, 0.4086, 0.5812], ["O", 0.998, 0.4924, 0.5618], ["O", 0.4496, 0.7939, 0.6037], ["N", 0.0648, 0.464, 0.8939], ["N", 0.4271, 0.7109, 0.9438], ["O", 0.9735, 0.3199, 0.9587], ["O", 0.7742, 0.8346, 0.8039], ["In", 0.8736, 0.2098, 0.9214], ["Y", 0.3288, 0.9798, 0.4873], ["N", 0.2524, 0.3183, 0.5361], ["O", 0.7375, 0.0312, 0.8588], ["In", 0.4965, 0.942, 0.572], ["O", 0.5967, 0.9739, 0.7103], ["O", 0.8449, 0.9938, 0.7071], ["In", 0.9121, 0.6004, 0.5235], ["N", 0.8979, 0.7833, 0.5152], ["Y", 0.0646, 0.9465, 0.9308], ["In", 0.1995, 0.6747, 0.6376], ["In", 0.6267, 0.4442, 0.5405], ["N", 0.7783, 0.3062, 0.8791], ["In", 0.8899, 0.5077, 0.6239], ["In", 0.0429, 0.4588, 0.7961], ["Y", 0.6289, 0.6945, 0.6026], ["Y", 0.7298, 0.967, 0.7572], ["O", 0.2824, 0.7738, 0.6791], ["N", 0.9752, 0.2679, 0.7079], ["In", 0.4038, 0.2204, 0.5587], ["N", 0.8847, 0.8949, 0.97], ["N", 0.7394, 0.1266, 0.9554], ["In", 0.104, 0.2185, 0.8512], ["Y", 0.7392, 0.1998, 0.8228], ["In", 0.6573, 0.2559, 0.6224], ["In", 0.2244, 0.8415, 0.7314], ["In", 0.4531, 0.1234, 0.8401], ["Y", 0.8708, 0.3626, 0.4719], ["O", 0.4114, 0.8298, 0.5189], ["In", 0.9092, 0.3156, 0.5645], ["O", 0.6495, 0.4469, 0.9473], ["O", 0.1759, 0.8964, 0.8806], ["N", 0.0086, 0.3374, 0.6195], ["O", 0.3924, 0.2136, 0.7408], ["O", 0.5209, 0.6007, 0.6483], ["Y", 0.9119, 0.9529, 0.8399], ["N", 0.9578, 0.227, 0.5141], ["N", 0.8023, 0.5369, 0.6816], ["Y", 0.5624, 0.5164, 0.8305], ["N", 0.5211, 0.3097, 0.5184], ["O", 0.5631, 0.4053, 0.7072], ["O", 0.4829, 0.04, 0.452], ["O", 0.7474, 0.0242, 0.5013], ["N", 0.3374, 0.8464, 0.4345], ["Y", 0.0275, 0.5211, 0.9644], ["O", 0.4417, 0.498, 0.7795], ["O", 0.995, 0.0979, 0.8842], ["N", 0.4753, 0.473, 0.8855], ["In", 0.4408, 0.7109, 0.7692], ["O", 0.6686, 0.846, 0.5597], ["Y", 0.808, 0.7581, 0.9277], ["Y", 0.9431, 0.0215, 0.5103], ["N", 0.2565, 0.2513, 0.6671], ["O", 0.0637, 0.0237, 0.6488], ["O", 0.2586, 0.6892, 0.7655], ["N", 0.5745, 0.0496, 0.7968], ["Y", 0.105, 0.3989, 0.6814], ["O", 0.8623, 0.0685, 0.7904], ["O", 0.1064, 0.1034, 0.9754], ["O", 0.4173, 0.9276, 0.8563], ["O", 0.9941, 0.2771, 0.8029], ["In", 0.2602, 0.5041, 0.7692], ["O", 0.8263, 0.6571, 0.5926], ["Y", 0.9538, 0.7594, 0.4486], ["In", 0.3859, 0.1263, 0.6426], ["O", 0.1057, 0.6694, 0.4213], ["In", 0.8372, 0.4796, 0.8855], ["O", 0.4706, 0.0668, 0.5297], ["N", 0.063, 0.72, 0.9553], ["O", 0.8567, 0.5625, 0.9411], ["O", 0.359, 0.0061, 0.6924], ["Y", 0.8196, 0.402, 0.733], ["In", 0.5703, 0.6061, 0.9172], ["In", 0.1434, 0.2075, 0.5015], ["N", 0.4775, 0.2915, 0.6193], ["O", 0.721, 0.2627, 0.7619], ["O", 0.7891, 0.4648, 0.5171], ["O", 0.897, 0.3815, 0.4118], ["In", 0.4448, 0.478, 0.6098], ["O", 0.5448, 0.7086, 0.8164], ["O", 0.2646, 0.6801, 0.874], ["Y", 0.5378, 0.3194, 0.7647], ["In", 0.3948, 0.3618, 0.6878], ["In", 0.2241, 0.1303, 0.7108], ["O", 0.6628, 0.6733, 0.97], ["O", 0.955, 0.5782, 0.8336], ["O", 0.6442, 0.8506, 0.9048]]}, "definitions": "The barrier for holes is the channel's valence edge less the insulator's, and that for electrons is the insulator's conduction edge less the channel's. By our own rule, the glass's valence edge passes over one filled level for every 20 anions, which in oxides usually puts it 0.2 to 0.7 eV under the highest, and with nitrogen can put it further. Its conduction edge passes over up to as many empty levels that are spread over fewer than ten atoms.", "run_times": ["r²SCAN and HSE06 on the channel's crystal in our DFT code (8 atoms): 46 s on 16 vCPUs (Intel Xeon).", "melt, quench and vibrations of the glass with PET-MAD, 6 runs (115 atoms): 1,806 to 2,741 s each on 4 vCPUs (AMD EPYC).", "r²SCAN relaxation of the glass in our DFT code, 6 runs (115 atoms): 207 to 934 s each on 16 vCPUs (AMD EPYC, Intel Xeon).", "levels of the glass in our DFT code, once with HSE06 and twice with dielectric-dependent PBE0, 6 runs (115 atoms): 429 to 728 s each on 16 vCPUs (AMD EPYC, Intel Xeon).", "melt and quench of the insulator on the channel with PET-MAD, 10 runs (241 atoms): 912 to 1,546 s each on 16 vCPUs (AMD EPYC).", "r²SCAN relaxation of the stack in our DFT code, 10 runs (241 atoms): 264 to 825 s each on 16 vCPUs (AMD EPYC, Intel Xeon)."]}